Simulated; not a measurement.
{"film": "hydrogenated amorphous silicon carbonitride (SiCN:H) with 21% H", "guest": "Ru", "charge": "0", "method": "Plane-wave PAW DFT in our DFT code, at Γ, in fixed periodic cells with one added atom of the guest. Many starts were proposed by a learned potential, and r²SCAN found every structure here, with a cutoff of 330 eV, coarse grids and a held total spin. Energies are single points at those structures, with a free spin and the program's search for lower electronic states, in r²SCAN, r²SCAN+rVV10 and PBEsol at 570 eV, and in HSE06 and DD-PBE0 at 510 eV. (The cutoffs are smooth, and the program's warnings quote their upper ends, 10% higher.) Another method may prefer another site, spin or path than r²SCAN's. DD-PBE0 is PBE0 with 1/ε∞ of exact exchange, here 0.23. A full shell with a wide gap was tested for a magnetic state only in r²SCAN. There is no spin–orbit coupling, and no thermal or zero-point term. A cell's highest filled and lowest empty Kohn–Sham levels are given where they lie at the guest, shifted for its images, which can put them outside the gap.", "cells": "The film is modelled by 5 periodic cells, with no surface, which were chosen from 12 for a low energy and a wide gap. Each was built from chosen groups, with no dangling bond, by Wooten, Winer and Weaire's bond switching on our own rough springs, at a chosen 2.35 g/cm³, so its chemistry is assumed, and a deposited film has more defects. The learned potential PET-MAD-S 1.6 then relaxed each, with or without a brief anneal, and kept whichever of 60 or more local disturbances lowered it, and r²SCAN+rVV10 relaxed it to zero stress. This record uses 2 of them. Once relaxed, the first has one twofold N.", "check_against_measurements": "This film and charge haven't been checked. In the method's main check, which it missed, singly charged ions' barriers in SiO₂ and As₂Se₃ were about a quarter too low. Six looser comparisons were from 56% too low to 31% too high, and four disputed or doubtful measurements were missed by factors of 2 to 9.", "known_errors": "Cells' barriers scatter by a median 21% of their mean. A missed chain leaves a barrier too high, and a missed site too low. Searched twice as hard from another seed, 11 barriers under 2.8 eV moved by a mean of 7% (37% at worst). Higher ones are usually too high: 11 moved by a mean of 12% (39% at worst), mostly downwards. The RPA, at r²SCAN's structures, differed from 113 full shells' barriers by a mean of 4%, and VASP's r²SCAN from 14 barriers by 1%. In cells four times as large, 9 barriers at charge +1 moved by a mean of 1.4%, and 3 other saddles weren't found again. Real films have rarer and deeper traps, and other defects, than a few small cells do.", "film_alone": {"atoms_in_a_cell": {"Si": 46, "N": 32, "C": 26, "H": 28}, "density_g_per_cm3": 2.51, "r²SCAN_permittivity_at_Γ_as_a_median_of_three_cells": {"static": 7.48, "optical": 4.29}, "gap_at_Γ_eV": {"r²SCAN": 3.16, "r²SCAN+rVV10": 3.14, "PBEsol": 2.68, "HSE06": 3.91, "DD-PBE0": 4.5}, "flaws_summed_over_these_cells": {"N with 2 bonds": 1, "C with 5 bonds": 1, "Si with 5 bonds": 1, "N with 4 bonds": 1}}, "definitions": "A cell's barrier is the highest top on the lowest chain of hops found that takes the guest from its lowest site to a site at least 10 Å away, and counts from the lowest site. The search, in r²SCAN, pulled the guest from the low sites in many directions, ran elastic bands between some of them, converged the saddles that mattered, and relaxed to both sides of each. The other methods were run only at the first site and r²SCAN's one or two highest tops, so they can miss their own highest. It's that atom's own barrier, with no field and no other defect. The charge is the whole cell's, and the barrier has no correction for its images. The film's strain energy is that of its atoms as they stand, with the guest taken away, over the untouched film. Its lasting change compares the last site with the first, each emptied and relaxed. Two of the film's atoms count as bonded up to 0.33 Å over their covalent radii's sum, unless both are Si, Ge, B or P and they share two or more N, O or C neighbours. A bond is listed as broken or made only if their distance also changes by over 0.5 Å, and a metal's contacts with metals, Si or Ge aren't listed.", "this_charge's_mean_energy_over_the_stablest_at_mid-gap_eV": {"r²SCAN": 0.0, "HSE06": 0.0}, "methods_spread_percent_of_r²SCAN's": 4, "methods_agree_on_the_cells'_order": true, "rates": {"about": "log₁₀ of the rate a second of such a move, from each method's mean barrier, with an assumed prefactor of 10¹³ a second, no field, and the film and the charge unchanged. An error of 0.2 eV is 1.5 powers of ten at 400 °C.", "100 °C": {"r²SCAN": -39.4, "r²SCAN+rVV10": -39.4, "PBEsol": -38.9, "HSE06": -40.8, "DD-PBE0": -40.5, "r²SCAN's_slowest_and_fastest_cells": [-48.6, -30.4]}, "400 °C": {"r²SCAN": -16.0, "r²SCAN+rVV10": -16.0, "PBEsol": -15.7, "HSE06": -16.8, "DD-PBE0": -16.6, "r²SCAN's_slowest_and_fastest_cells": [-21.1, -11.0]}}, "by_cell": {"cell 1": {"search": "10 paths that a learned potential proposed, 1336 pulls (586 of them drawing together atoms of the film that had lost a bond) and 22 bands met 596 sites and 115 converged saddles, in 58,904 force calls, of which the last 14,646 gained little or nothing.", "r²SCAN": {"first_site": {"film's_bonds_changed": {"broken": {"Si–N": 6, "Si–C": 7, "Si–H": 3, "C–H": 1}, "made": {"Si–N": 5, "Si–C": 2, "Si–H": 2, "C–C": 1, "C–H": 2}}, "neighbours_Å": "H 1.68, N 2.00, N 2.14, Si 2.51, C 2.54, Si 2.54", "guest's_Bader_charge_e": 0.31, "cell's_moment_μB": 0, "lowest_empty_level": {"over_the_film's_valence_edge_eV": 1.13, "share_on_the_guest": 0.36}, "film's_strain_energy_eV": -4.69, "atoms_within_3.6_Å_of_the_guest_xyz": "H -1.11 1.00 0.77; N 0.21 -0.93 1.76; N -1.23 0.37 -1.71; Si -2.26 -0.28 1.03; Si -1.45 -2.04 -0.09; C 2.19 -1.26 -0.14; Si 2.09 0.16 -1.43; H -1.25 -0.52 -2.22; Si 1.09 -2.18 0.95; Si 0.03 1.23 -2.56; N -0.14 -3.11 0.14; H 2.52 1.98 0.13; C 3.16 1.28 -0.40; N -3.46 0.27 -0.09; Si 3.38 -0.14 0.84; Si -2.96 0.77 -1.72"}, "highest_top": {"distance_from_the_lowest_site_Å": 3.8, "film's_bonds_changed_since_then": {"made": {"Si–N": 1}}, "neighbours_Å": "H 1.89, N 2.14, N 2.23, H 2.27, N 2.37, Si 2.55", "guest's_Bader_charge_e": 0.83, "cell's_moment_μB": 2.0, "guest's_Hirshfeld_moment_μB": 1.47, "lowest_empty_level": {"over_the_film's_valence_edge_eV": 1.34, "share_on_the_guest": 0.57}, "film's_strain_energy_eV": -3.86, "atoms_within_3.6_Å_of_the_guest_xyz": "H 1.42 0.71 -1.03; N -1.46 -1.20 1.02; N -0.77 -1.38 -1.58; H 0.55 -0.81 2.05; N 1.49 -0.76 1.66; N -2.04 1.19 -0.18; C 2.12 -0.22 -1.04; Si 1.89 -1.71 0.20; Si -1.13 -2.38 -0.23; H -0.42 1.92 1.90; Si -2.80 -0.26 0.36; H -2.18 1.61 -1.09; C 0.60 -3.12 -0.09; H 0.54 3.13 -1.27; Si -1.17 -1.58 2.80; C -1.10 2.78 1.89; Si -2.69 1.98 1.33"}, "hops": [{"top_eV": 3.05, "neighbours_at_the_top_Å": "N 1.93, C 1.99, Si 2.25", "next_site_eV": 2.15, "neighbours_there_Å": "C 1.79, H 1.89, N 1.98, Si 2.38, Si 2.45", "guest_moves_Å": 3.2, "film's_largest_move_Å": 1.0, "lesser_sites_passed": 2}, {"neighbours_at_the_top_Å": "H 1.89, N 2.14, N 2.23, H 2.27, N 2.37, Si 2.55", "next_site_eV": 2.28, "neighbours_there_Å": "H 1.85, N 2.01, N 2.02, N 2.17, H 2.18", "guest_moves_Å": 2.9, "film's_largest_move_Å": 1.7, "lesser_sites_passed": 3}, {"top_eV": 3.09, "neighbours_at_the_top_Å": "H 1.92, N 1.99, N 2.02, H 2.16, N 2.73", "next_site_eV": 2.4, "neighbours_there_Å": "C 1.97, N 2.00, H 2.10, N 2.11, Si 2.33", "guest_moves_Å": 1.3, "film's_largest_move_Å": 2.0}, {"top_eV": 3.0, "top_is": "the highest point of a pull or a band, as no saddle converged", "neighbours_at_the_top_Å": "H 1.76, N 1.94, C 1.96, Si 2.28, Si 2.40, Si 2.55", "next_site_eV": 2.31, "neighbours_there_Å": "C 1.93, N 1.97, Si 2.21, Si 2.22, Si 2.41", "guest_moves_Å": 1.6, "film's_largest_move_Å": 1.7}, {"top_eV": 3.19, "neighbours_at_the_top_Å": "C 1.92, N 2.10, Si 2.18, Si 2.25, Si 2.45, C 2.49", "next_site_eV": 1.45, "neighbours_there_Å": "C 2.15, Si 2.21, C 2.25, C 2.32, C 2.33, Si 2.34, Si 2.40, Si 2.57", "guest_moves_Å": 1.8, "film's_largest_move_Å": 0.9, "lesser_sites_passed": 1}, {"top_eV": 1.46, "neighbours_at_the_top_Å": "C 2.18, Si 2.20, C 2.23, Si 2.25, C 2.28, Si 2.46", "next_site_eV": 1.99, "neighbours_there_Å": "C 2.19, H 2.19, C 2.22, Si 2.24, Si 2.26, C 2.27, Si 2.50", "guest_moves_Å": 0.9, "film's_largest_move_Å": 1.1}], "film's_bonds_changed_at_the_end": {"made": {"Si–N": 1}}, "lasting_change_in_the_film_eV": 0.0}}, "cell 2": {"search": "7 paths that a learned potential proposed, 477 pulls (177 of them drawing together atoms of the film that had lost a bond) and 15 bands met 238 sites and 46 converged saddles, in 22,203 force calls, of which the last 7,545 gained little or nothing.", "r²SCAN": {"lowest_site": {"film's_bonds_changed": {"broken": {"Si–N": 2, "Si–C": 1}}, "neighbours_Å": "H 1.81, N 2.13, N 2.14, Si 2.28, Si 2.35, C 2.40", "guest's_Bader_charge_e": -0.24, "cell's_moment_μB": 0, "highest_filled_level": {"over_the_film's_valence_edge_eV": 0.31, "share_on_the_guest": 0.52}, "lowest_empty_level": {"over_the_film's_valence_edge_eV": 2.89, "share_on_the_guest": 0.32}, "film's_strain_energy_eV": 2.17, "atoms_within_3.6_Å_of_the_guest_xyz": "H -0.44 1.72 -0.37; N 0.29 -2.11 0.08; N -1.14 -0.40 -1.77; Si -0.99 -0.47 2.00; Si 2.33 0.29 -0.09; C 1.83 -0.30 1.52; Si -0.76 1.25 -1.93; Si 1.14 -2.00 1.66; N 2.46 -1.01 -1.25; N 0.94 1.20 -2.54; N -2.32 -1.53 1.27; Si -1.46 -2.69 0.25; Si 1.51 -2.49 -1.16; H -1.82 2.22 1.41; Si 1.64 -0.48 -2.70; H -2.89 1.60 0.16; Si -1.10 -1.96 -2.53; H 0.47 1.37 3.06; C -0.10 -1.88 2.92"}, "highest_top": {"distance_from_the_lowest_site_Å": 2.5, "film's_bonds_changed_since_then": {"broken": {"Si–C": 3}, "made": {"Si–N": 2, "Si–C": 1}}, "neighbours_Å": "C 1.78, H 1.88, Si 2.22, Si 2.42, Si 2.42, C 2.50", "guest's_Bader_charge_e": -0.56, "cell's_moment_μB": 0.0, "guest's_Hirshfeld_moment_μB": 0.11, "highest_filled_level": {"over_the_film's_valence_edge_eV": 1.05, "share_on_the_guest": 0.3}, "lowest_empty_level": {"over_the_film's_valence_edge_eV": 1.92, "share_on_the_guest": 0.26}, "film's_strain_energy_eV": 6.4, "atoms_within_3.6_Å_of_the_guest_xyz": "C -1.41 -1.09 0.09; H -0.22 1.64 0.88; Si 0.38 -0.62 -2.09; Si 2.28 0.66 0.47; Si 0.71 -0.92 2.12; C 1.80 0.44 -1.68; H -1.27 -0.14 2.15; N -0.54 -0.01 2.84; H -1.87 1.65 1.63; H -0.08 2.57 -1.66; H -2.63 0.12 -1.73; Si 0.56 2.96 1.12; C 2.44 -0.30 2.10; N 2.10 2.43 0.47; N 0.43 -2.26 -2.59; Si -0.73 -3.37 0.38; N -0.64 0.10 -3.42; Si -2.75 -1.95 0.90"}, "hops": [{"top_eV": 1.67, "neighbours_at_the_top_Å": "H 1.88, C 2.18, Si 2.29, Si 2.35", "next_site_eV": 1.36, "neighbours_there_Å": "H 1.89, C 2.21, Si 2.26, H 2.36, N 2.38, Si 2.49", "guest_moves_Å": 1.9, "film's_largest_move_Å": 1.2}, {"top_eV": 4.56, "neighbours_at_the_top_Å": "C 1.78, H 1.88, Si 2.22, Si 2.42, Si 2.42, C 2.50", "next_site_eV": 3.0, "neighbours_there_Å": "C 1.90, Si 2.21, H 2.25, Si 2.27, Si 2.42, C 2.82, Si 2.85, Si 2.95", "guest_moves_Å": 2.7, "film's_largest_move_Å": 1.4, "lesser_sites_passed": 4}, {"top_eV": 4.32, "neighbours_at_the_top_Å": "H 1.71, H 1.81, N 2.11, Si 2.44, C 2.49, Si 2.67, Si 2.70", "next_site_eV": 2.86, "neighbours_there_Å": "H 1.62, H 1.80, N 2.32, Si 2.36, Si 2.65", "guest_moves_Å": 2.5, "film's_largest_move_Å": 1.2, "lesser_sites_passed": 3}, {"top_eV": 4.55, "neighbours_at_the_top_Å": "H 1.57, H 1.63, H 2.11, N 2.26, C 2.31, Si 2.46, Si 2.47", "next_site_eV": 2.7, "neighbours_there_Å": "H 1.59, H 1.61, H 1.92, C 2.21, N 2.38, C 2.61", "guest_moves_Å": 3.9, "film's_largest_move_Å": 1.9, "lesser_sites_passed": 6}, {"top_eV": 3.99, "neighbours_at_the_top_Å": "H 1.57, H 1.58, H 1.91, N 2.10, Si 2.26", "next_site_eV": 2.24, "neighbours_there_Å": "H 1.56, H 1.80, N 2.12, Si 2.32, Si 2.33, C 2.60", "guest_moves_Å": 1.3, "film's_largest_move_Å": 3.3, "lesser_sites_passed": 1}, {"top_eV": 3.83, "neighbours_at_the_top_Å": "H 1.59, H 1.60, Si 2.27, Si 2.36, N 2.51", "next_site_eV": 3.08, "neighbours_there_Å": "H 1.58, Si 2.26, C 2.41, Si 2.64, N 2.70, Si 2.74", "guest_moves_Å": 2.1, "film's_largest_move_Å": 2.5, "lesser_sites_passed": 1}], "film's_bonds_changed_at_the_end": {"broken": {"Si–N": 1, "Si–H": 1, "C–H": 1}, "made": {"Si–N": 1, "Si–C": 1, "N–H": 1}}, "lasting_change_in_the_film_eV": 1.58}}}, "doubts": ["Some of these results are doubtful; see the notes after them."], "notes_on_the_results": {"doubts": ["At the highest top in cell 1, the state in r²SCAN, r²SCAN+rVV10, PBEsol, HSE06 and DD-PBE0 has a moment of about 2 μB, but the structure was found with 0.", "At the lowest site in cell 1, the guest binds to or undoes a flaw of the cell's own (C with 5 bonds, N with 2 bonds), which may hold some of the charge, and may be rarer in a real film.", "At the lowest site in cell 2, the guest binds to or undoes a flaw of the cell's own (N with 4 bonds, Si with 5 bonds), which may hold some of the charge, and may be rarer in a real film.", "In cell 2 the guest leaves the film damaged, so a lower way probably exists, which may be a collective one."]}, "run_times": ["further relaxations at one charge, in r²SCAN at the searches' cutoff, in our DFT code, 2 runs (133 atoms): 796 to 829 s each on 16 vCPUs (AMD EPYC).", "a stretch of the search for hops, in r²SCAN at the searches' cutoff, in our DFT code, 7 runs (133 atoms): 3,232 to 8,098 s each on 16 vCPUs (AMD EPYC, AMD EPYC 9755, Intel Xeon, Intel Xeon 6975P-C).", "searches for saddles and their ends with a learned potential, and not DFT, 4 runs (133 atoms): 618 to 872 s each on one shared H100.", "saddles from proposed paths, in r²SCAN at the searches' cutoff, in our DFT code, 2 runs (133 atoms): 4,830 to 5,322 s each on 16 vCPUs (Intel Xeon, Intel Xeon 6975P-C).", "a stretch of the search for hops, in r²SCAN at the searches' cutoff, in our DFT code, 3 runs (133 atoms): 362 to 3,295 s each on one H100.", "single points in r²SCAN, with the search for lower states, in our DFT code, 8 runs (132 to 133 atoms): 98 to 996 s each on 8 vCPUs (AMD EPYC, AMD EPYC 9755, Intel Xeon).", "single points in r²SCAN, then r²SCAN+rVV10, then PBEsol, with the search for lower states, in our DFT code, 6 runs (133 atoms): 284 to 990 s each on 8 vCPUs (AMD EPYC, AMD EPYC 9755, Intel Xeon).", "single points in HSE06, then DD-PBE0, with the search for lower states, in our DFT code, 6 runs (133 atoms): 29 to 46 s each on one H100.", "relaxations of the film with the guest taken out, in r²SCAN at the searches' cutoff, in our DFT code, 2 runs (132 atoms): 284 to 304 s each on 4 vCPUs (AMD EPYC, AMD EPYC 9755)."]}